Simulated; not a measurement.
{"formula": "Cs2LiEuBr6", "space_group": "Fm-3m", "property": "band gap", "method": {"name": "HSE06, without phonons or spin–orbit coupling", "program": "dft", "known_error": "We have no test on trivalent europium, whose empty 4f level may set the gap, and in our tests on three chalcogenides of divalent europium, whose gaps start from 4f levels, HSE06 was 1 to 1.5 eV narrower than the measured gap."}, "notes": ["Whether the gap is direct is judged in the zone of the magnetic cell, which is 4 times as large as the crystal's primitive cell and folds its bands.", "HSE06 with spin–orbit coupling isn't set up here for magnets.", "Spin–orbit coupling, which is left out, splits a partly filled f shell, and may change this gap markedly.", "The remaining notes are on the crystal's structure and ground state.", "r²SCAN puts Eu's filled 4f levels too high, which narrows the gap of a compound of divalent Eu or closes it, and its volume can be 5% too small. It also binds trivalent Eu too weakly, by about 0.6 eV for each Eu atom beyond its usual error, in our test against measurement.", "r²SCAN+rVV10 can choose the wrong magnetic order, or give one to a crystal that really has none."], "caution": "The crystal's structure or ground state is in some doubt; see the notes after the results.", "values": {"band_gap_eV": 1.4, "gap_type": "direct", "least_direct_gap_eV": 1.4, "band_gap_with_spin_orbit_eV": null}, "structure": {"cell": {"a": 11.042}, "sites": [["Cs", "8c", 0.25, 0.25, 0.25], ["Li", "4a", 0, 0, 0], ["Eu", "4b", 0.5, 0.5, 0.5], ["Br", "24e", 0.2439, 0, 0]], "relaxed_in": "r²SCAN+rVV10", "starting_structure": "a guess, made by putting other elements into another crystal's structure, and relaxing or resizing it with learned potentials"}, "ground_state": {"method": "r²SCAN+rVV10", "program": "dft", "energy_above_hull_meV_per_atom": 0, "band_gap_eV": 0.17, "magnetic_order": "antiferromagnetic"}, "notes_on_the_results": {"notes": ["The remaining notes are on the crystal's structure and ground state.", "Its Eu has a moment of about 6 μB, which marks it as trivalent, or nearly so. The real trivalent ion has no moment in its ground state, since its orbital moment, which is left out here, cancels its spin. r²SCAN+rVV10 also puts its one empty majority-spin 4f level at or just above the Fermi level, which closes any real gap or makes it far too narrow.", "In its magnetic order, a distortion strains the crystal by up to 1.3% and shifts atoms by up to 0.01 Å, which is averaged out in the structure that is given."]}, "run_times": {"this_property": ["HSE06 single point with band energies (40 atoms, 6 k-points, bands at 7 k-points, spin-polarised): 3.9 min on 32 vCPUs (Intel Xeon)."]}}